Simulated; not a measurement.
{"formula": "Na2LaAtO6", "space_group": "R-3", "property": "electric field gradients and quadrupole couplings", "method": {"name": "r²SCAN", "program": "dft", "known_error": "In our tests on 74 crystals, 83 quadrupole couplings of various elements lay typically 10% from the measured ones, and within 25% four times in five, though small ones can be far off."}, "notes": ["The gradients are for atoms at rest. Vzz is the tensor's principal value of largest size. A coupling is the size of eQVzz/h, for the isotope's tabulated quadrupole moment Q (Stone, IAEA, INDC(NDS)-0833, 2021).", "Spin–orbit coupling is left out, which can move the gradients at and beside At. In our tests it moved some heavy elements' by next to nothing, and Bi's in Bi₂Se₃ by over half.", "We haven't compared a gradient at At with measurement, so the known error doesn't cover it.", "The remaining notes are on the crystal's structure and ground state.", "Nearly all the compounds of At from which the hull is built are copies of like elements' compounds, so a missing competing phase is likelier than usual.", "Spin–orbit coupling, left out unless a result names it, is strong in At. In our r²SCAN tests it raised four astatides' formation energies by 0.2 eV per At atom, lowered KAtF₄'s by as much, and narrowed the astatides' gaps by up to 0.9 eV.", "The gap in r²SCAN is typically 20 to 30% too narrow, by our tests."], "values": {"sites": {"Na": {"Vzz_1e21_V_per_m2": 1.07, "asymmetry": 0.0, "Vzz_axis": "along c", "isotope": "23Na", "quadrupole_coupling_size_MHz": 2.68, "highest_NQR_line_MHz": 1.34}, "La": {"Vzz_1e21_V_per_m2": 5.16, "asymmetry": 0.0, "isotope": "139La", "quadrupole_coupling_size_MHz": 25.7, "highest_NQR_line_MHz": 5.51}, "At": {"Vzz_1e21_V_per_m2": -1.37, "asymmetry": 0.0}, "O": {"Vzz_1e21_V_per_m2": 14.3, "asymmetry": 0.04, "isotope": "17O", "quadrupole_coupling_size_MHz": 8.86, "highest_NQR_line_MHz": 2.66}}}, "structure": {"cell": {"a": 5.927, "c": 14.502}, "sites": [["Na", "6c", 0, 0, 0.2716], ["La", "3a", 0, 0, 0], ["At", "3b", 0, 0, 0.5], ["O", "18f", 0.0377, 0.2895, 0.5806]], "relaxed_in": "r²SCAN", "starting_structure": "a guess, made by putting other elements into another crystal's structure, with its cell estimated from like compounds, by learned potentials and a fit to DFT's volumes"}, "ground_state": {"method": "r²SCAN", "program": "dft", "energy_above_hull_meV_per_atom": 50, "magnetic_order": "none"}, "run_times": {"this_property": ["r²SCAN single point with electric field gradients (10 atoms, 7×7×7 k-mesh): 33 s on 4 vCPUs (Intel Xeon)."]}}